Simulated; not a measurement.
{"material": "Au on CdZnTe₂(110)", "family": "semiconductors under one contact", "design": {"semiconductor": "CdZnTe2", "face": "(110)", "contact": "Au"}, "name": "Au on CdZnTe₂(110)", "semiconductor": "CdZnTe2", "semiconductor_face": "(110)", "contact": "Au", "contact_structure": "fcc", "contact_space_group": "Fm-3m", "spin": "none, so any magnetic order is left out", "terminating_element": null, "segregated_element": null, "method": "Periodic cells of alternating semiconductor and contact, each with two interfaces and its own orientation of the contact, which takes the strain. The learned potential PET-MAD chose each cell's endings and arrangement. Our DFT code then relaxed all but the semiconductor's middle in r²SCAN (PAW, 480 eV). A barrier joins r²SCAN's Fermi level to the bulk's HSE06 band edges through the electrostatic potential in that middle, with spin–orbit coupling in the valence edge. It and the interface energy are means of the cell's two interfaces. The interface energy is against the bulk semiconductor and the strained contact, whose strain energy is the learned potential's, at the chemical potentials given, which are in the middle of any range that is left free, and against the pure element for any added atoms. That with no reservoir has each cell at the potentials that favour it least, of those that the two crystals allow with the difference between the two mixed elements held as given. A relaxation has settled once its forces are under 0.12 eV/Å and the next step promises under 0.03 eV, or once they are under 0.35 eV/Å and two steps have gained under 0.03 eV.", "check_against_measurements": {"summary": "The calculated electron barriers were compared with 84 published values, for cleanly laid metals and a few silicides on 16 semiconductors, and their difference between two semiconductors under one contact was 0.42 eV off (root mean square), or 0.38 eV without two partly finished cases. Diamond, SiC, GaN and ZnO were then set aside, as their barriers had been 0.6 to 1.2 eV off in separate checks of changing the contact, and on the other eleven it was 0.30 eV off, against 0.58 eV for predicting none, with barriers that were 0.16 eV too low on average, and nearly 0.4 eV on ZnS, ZnTe and CdTe. The difference between two contacts on one III–V crystal was worse than predicting none, and so was that between two nitrides or other such compounds on Si or Ge. On Ge, counting a later comparison, six of the seven contacts that were calculated under 0.35 eV measure 0.49 to 0.60. The ordered alloys, InAs, GaSb, AlSb, AlP, BP, BAs, BeTe, CdSe, the polar faces of CdS, compound contacts on any of these but Si and Ge, hole barriers, interface energies and the effect of changing the face are unchecked.", "properties": {"electron barrier": {"bar": "missed, with an error in a change of 0.42 eV, against a bar of 0.40 and 1.50 for predicting no change, once two partly finished cases are counted", "least_change_taken_as_resolved": "0.45 eV"}}, "failed": {"a barrier's change between two contacts on one III–V crystal": "an error in a change of 0.22 eV, against a bar of 0.40 and 0.17 for predicting no change", "a barrier's change between two nitrides or other such compounds on Si or Ge": "an error in a change of 0.36 eV, against a bar of 0.40 and 0.26 for predicting no change"}}, "notes": ["every interface is clean and at 0 K; the search lets the outer 3 to 4 Å of each crystal mix, which for a reactive metal can take up most or all of the contact, as that may be only 11 Å thick", "the search is short and can miss the lowest arrangement, and the barriers have no image lowering or band bending", "the k-mesh is shifted to leave out the zone's centre, so states at a band's very edge aren't sampled; a negative barrier means that the Fermi level lies in the band, and its size is rough", "VASP supplied the band edges' small steps from the k-mesh to the true extrema, and the spin–orbit shift", "the two mixed elements' chemical potentials differ as the energies of formation of CdTe and ZnTe do, or as nearly as the contact allows", "CdZnTe₂ is an ordered crystal, which stands for the alloy with equal parts", "a parent compound's calculated gap is 0.2 to 0.4 eV too narrow, so this crystal's is probably narrower than the real alloy's"], "electron_barrier_eV": 0.69, "hole_barrier_eV": 0.78, "hse06_band_gap_eV": 1.48, "interface_energy_J_per_m2": 0.64, "interface_energy_with_no_reservoir_J_per_m2": 0.67, "values_are": "means over the cells", "cells_without_a_result": 0, "barrier_standard_error_eV": 0.07, "barrier_standard_error_is": "from the 0.14 eV by which such a contact's cells usually scatter", "chemical_potentials_against_the_elements_eV": {"Cd": -0.56, "Zn": -0.56, "Te": -0.56, "Au": 0.0}, "cells": [{"contact_face": "(111)", "contact_strains_percent": [5.6, -0.1], "area_angstrom2": 85.5, "formula": "Au64Cd22Te39Zn19", "electron_barrier_eV": 0.66, "hole_barrier_eV": 0.81, "interface_energy_J_per_m2": 0.59, "k_mesh": [4, 2, 1], "largest_force_eV_per_angstrom": 0.043, "relaxation_settled": true, "thickest_mixed_layer_angstrom": 0.0, "contact_atoms": 64, "contact_atoms_over_3.6_angstrom_from_the_semiconductors": 38, "structure_from_the_learned_potential": {"lattice_angstrom": [[4.468, 6.376, 0.0], [-8.936, 6.376, 0.0], [-0.521, -1.413, 43.195]], "species": ["Au", "Au", "Au", "Au", "Au", "Au", "Au", "Au", "Au", "Au", "Au", "Au", "Au", "Au", "Au", "Au", "Au", "Au", "Au", "Au", "Au", "Cd", "Cd", "Cd", "Cd", "Te", "Te", "Te", "Te", "Te", "Te", "Zn", "Zn", "Zn", "Cd", "Cd", "Te", "Cd", "Te", "Te", "Zn", "Te", "Zn", "Te", "Zn", "Te", "Te", "Cd", "Te", "Cd", "Te", "Cd", "Zn", "Te", "Zn", "Te", "Zn", "Te", "Te", "Cd", "Te", "Cd", "Te", "Cd", "Zn", "Te", "Zn", "Te", "Zn", "Te", "Te", "Cd", "Te", "Cd", "Te", "Cd", "Zn", "Te", "Zn", "Te", "Zn", "Te", "Te", "Cd", "Te", "Cd", "Te", "Cd", "Zn", "Zn", "Zn", "Te", "Te", "Te", "Te", "Te", "Te", "Zn", "Cd", "Cd", "Au", "Au", "Cd", "Au", "Au", "Au", "Au", "Au", "Au", "Au", "Au", "Au", "Au", "Au", "Au", "Au", "Au", "Au", "Au", "Au", "Au", "Au", "Au", "Au", "Au", "Au", "Au", "Au", "Au", "Au", "Au", "Au", "Au", "Au", "Au", "Au", "Au", "Au", "Au", "Au", "Au", "Au", "Au", "Au"], "cartesian_positions_angstrom": [[-3.842, 8.564, -19.349], [-2.995, 2.79, -19.332], [-1.296, 10.318, -19.315], [-0.152, 1.578, -19.283], [-0.513, 4.491, -19.29], [-6.64, 9.757, -19.282], [-3.391, 5.732, -19.308], [-0.912, 7.365, -19.27], [-4.21, 11.504, -19.267], [-6.235, 6.78, -19.241], [1.862, 6.25, -19.229], [-3.04, 10.1, -17.142], [-2.293, 4.401, -17.089], [0.552, 3.034, -16.982], [-5.534, 8.44, -16.969], [-1.937, 1.496, -16.946], [-0.226, 8.955, -16.957], [2.954, 4.996, -16.94], [-5.067, 5.634, -16.911], [-2.655, 7.295, -16.918], [0.13, 6.116, -16.851], [-7.914, 6.66, -16.731], [-2.168, 9.119, -14.716], [-6.719, 9.517, -14.654], [-2.292, 3.009, -14.638], [-4.36, 11.28, -14.456], [-0.058, 4.903, -14.374], [-4.564, 4.789, -14.342], [-6.694, 7.877, -12.338], [2.228, 7.824, -12.306], [-2.267, 7.787, -12.265], [0.018, 0.043, -12.24], [-4.509, 6.37, -12.199], [-0.005, 6.39, -12.164], [-2.234, 3.186, -10.068], [-2.251, 9.568, -10.063], [-4.465, 11.307, -10.043], [-6.685, 9.572, -10.071], [-4.48, 4.893, -10.008], [0.002, 4.895, -9.995], [-4.474, 6.381, -7.796], [-2.243, 7.844, -7.826], [-8.935, 6.385, -7.804], [-6.701, 7.85, -7.831], [-0.004, 6.388, -7.791], [2.231, 7.845, -7.826], [-4.468, 4.912, -5.585], [-2.234, 9.564, -5.585], [-4.468, 11.288, -5.585], [2.234, 3.188, -5.585], [0.0, 4.912, -5.585], [-2.234, 3.188, -5.585], [-4.468, 6.376, -3.351], [-2.234, 7.841, -3.351], [-8.936, 6.376, -3.351], [-6.702, 7.841, -3.351], [0.0, 6.376, -3.351], [2.234, 7.841, -3.351], [-4.468, 4.912, -1.117], [-2.234, 9.564, -1.117], [-4.468, 11.288, -1.117], [2.234, 3.188, -1.117], [0.0, 4.912, -1.117], [-2.234, 3.188, -1.117], [-4.468, 6.376, 1.117], [-2.234, 7.841, 1.117], [-8.936, 6.376, 1.117], [-6.702, 7.841, 1.117], [0.0, 6.376, 1.117], [2.234, 7.841, 1.117], [-4.468, 4.912, 3.351], [-2.234, 9.564, 3.351], [-4.468, 11.288, 3.351], [2.234, 3.188, 3.351], [0.0, 4.912, 3.351], [-2.234, 3.188, 3.351], [-4.468, 6.376, 5.585], [-2.234, 7.841, 5.585], [-8.936, 6.376, 5.585], [-6.702, 7.841, 5.585], [0.0, 6.376, 5.585], [2.234, 7.841, 5.585], [-4.495, 4.9, 7.788], [-2.244, 9.553, 7.827], [-4.454, 11.291, 7.822], [2.277, 3.132, 7.879], [0.025, 4.838, 7.739], [-2.249, 3.183, 7.826], [-4.54, 6.398, 9.972], [0.038, 0.032, 10.024], [0.03, 6.33, 9.893], [-2.238, 7.719, 9.984], [2.237, 7.794, 10.039], [-6.707, 7.925, 10.245], [-4.452, 11.104, 12.14], [-4.554, 4.741, 12.05], [0.055, 4.806, 12.085], [-6.733, 9.547, 12.433], [-2.132, 9.051, 12.408], [-2.267, 2.984, 12.348], [0.158, 6.123, 14.524], [-5.612, 8.382, 14.548], [-7.932, 6.54, 14.407], [-5.038, 5.605, 14.596], [2.916, 4.928, 14.599], [-2.61, 7.224, 14.589], [0.562, 2.916, 14.575], [-0.231, 8.946, 14.656], [-1.903, 1.435, 14.635], [-2.252, 4.356, 14.781], [-3.081, 10.005, 14.806], [1.285, 4.736, 16.884], [-4.422, 7.088, 16.916], [-1.536, 5.917, 16.974], [-4.033, 4.18, 16.987], [0.865, 7.596, 16.94], [-0.73, 0.084, 16.911], [-6.838, 5.373, 16.89], [-1.108, 2.986, 16.979], [-4.874, 9.963, 16.977], [-7.274, 8.215, 16.98], [-1.954, 8.798, 17.037], [-5.742, 4.024, 19.288], [-6.154, 6.905, 19.26], [-0.053, 1.654, 19.284], [-2.881, 2.838, 19.242], [-3.724, 8.63, 19.273], [-6.556, 9.824, 19.286], [-0.419, 4.579, 19.27], [-3.284, 5.753, 19.264], [-4.091, 11.541, 19.271], [1.989, 6.32, 19.266], [-0.85, 7.474, 19.29], [-5.03, 5.593, 21.564], [-5.447, 8.491, 21.573], [0.661, 3.255, 21.591], [-2.169, 4.42, 21.578], [-3.01, 10.208, 21.59], [3.092, 5.009, 21.606], [0.274, 6.151, 21.6], [-2.568, 7.308, 21.608], [-7.85, 6.725, 21.629], [-1.77, 1.529, 21.58], [-0.138, 9.074, 21.566]]}, "structure_relaxed_in_r2scan": {"lattice_angstrom": [[4.468, 6.376, 0.0], [-8.936, 6.376, 0.0], [-0.543, -1.355, 43.132]], "species": ["Au", "Au", "Au", "Au", "Au", "Au", "Au", "Au", "Au", "Au", "Au", "Au", "Au", "Au", "Au", "Au", "Au", "Au", "Au", "Au", "Au", "Cd", "Cd", "Cd", "Cd", "Te", "Te", "Te", "Te", "Te", "Te", "Zn", "Zn", "Zn", "Cd", "Cd", "Te", "Cd", "Te", "Te", "Zn", "Te", "Zn", "Te", "Zn", "Te", "Te", "Cd", "Te", "Cd", "Te", "Cd", "Zn", "Te", "Zn", "Te", "Zn", "Te", "Te", "Cd", "Te", "Cd", "Te", "Cd", "Zn", "Te", "Zn", "Te", "Zn", "Te", "Te", "Cd", "Te", "Cd", "Te", "Cd", "Zn", "Te", "Zn", "Te", "Zn", "Te", "Te", "Cd", "Te", "Cd", "Te", "Cd", "Zn", "Zn", "Zn", "Te", "Te", "Te", "Te", "Te", "Te", "Zn", "Cd", "Cd", "Au", "Au", "Cd", "Au", "Au", "Au", "Au", "Au", "Au", "Au", "Au", "Au", "Au", "Au", "Au", "Au", "Au", "Au", "Au", "Au", "Au", "Au", "Au", "Au", "Au", "Au", "Au", "Au", "Au", "Au", "Au", "Au", "Au", "Au", "Au", "Au", "Au", "Au", "Au", "Au", "Au", "Au", "Au", "Au"], "cartesian_positions_angstrom": [[-3.873, 8.546, -19.347], [-3.007, 2.764, -19.342], [-1.231, 10.304, -19.31], [-0.159, 1.549, -19.281], [-0.473, 4.462, -19.27], [-6.621, 9.736, -19.292], [-3.358, 5.724, -19.321], [-0.887, 7.326, -19.265], [-4.19, 11.485, -19.242], [-6.22, 6.747, -19.247], [1.873, 6.222, -19.238], [-2.978, 10.081, -17.167], [-2.298, 4.385, -17.124], [0.601, 2.976, -16.977], [-5.525, 8.454, -16.962], [-1.937, 1.506, -16.954], [-0.174, 8.923, -16.928], [2.917, 5.002, -16.946], [-5.072, 5.639, -16.915], [-2.662, 7.292, -16.937], [0.09, 6.09, -16.838], [-7.932, 6.612, -16.782], [-2.162, 9.124, -14.732], [-6.717, 9.558, -14.661], [-2.34, 3.064, -14.649], [-4.363, 11.295, -14.444], [-0.07, 4.901, -14.356], [-4.605, 4.821, -14.326], [-6.7, 7.907, -12.346], [2.221, 7.841, -12.327], [-2.27, 7.798, -12.275], [0.012, 0.052, -12.252], [-4.523, 6.384, -12.2], [-0.007, 6.392, -12.175], [-2.241, 3.192, -10.093], [-2.255, 9.58, -10.083], [-4.466, 11.323, -10.038], [-6.688, 9.585, -10.083], [-4.482, 4.906, -10.003], [-0.003, 4.906, -9.992], [-4.472, 6.388, -7.796], [-2.242, 7.856, -7.831], [-8.935, 6.393, -7.804], [-6.7, 7.861, -7.834], [-0.004, 6.396, -7.793], [2.231, 7.857, -7.832], [-4.468, 4.912, -5.585], [-2.234, 9.564, -5.585], [-4.468, 11.288, -5.585], [2.234, 3.188, -5.585], [0.0, 4.912, -5.585], [-2.234, 3.188, -5.585], [-4.468, 6.376, -3.351], [-2.234, 7.841, -3.351], [-8.936, 6.376, -3.351], [-6.702, 7.841, -3.351], [0.0, 6.376, -3.351], [2.234, 7.841, -3.351], [-4.468, 4.912, -1.117], [-2.234, 9.564, -1.117], [-4.468, 11.288, -1.117], [2.234, 3.188, -1.117], [0.0, 4.912, -1.117], [-2.234, 3.188, -1.117], [-4.468, 6.376, 1.117], [-2.234, 7.841, 1.117], [-8.936, 6.376, 1.117], [-6.702, 7.841, 1.117], [0.0, 6.376, 1.117], [2.234, 7.841, 1.117], [-4.468, 4.912, 3.351], [-2.234, 9.564, 3.351], [-4.468, 11.288, 3.351], [2.234, 3.188, 3.351], [0.0, 4.912, 3.351], [-2.234, 3.188, 3.351], [-4.468, 6.376, 5.585], [-2.234, 7.841, 5.585], [-8.936, 6.376, 5.585], [-6.702, 7.841, 5.585], [0.0, 6.376, 5.585], [2.234, 7.841, 5.585], [-4.49, 4.903, 7.786], [-2.245, 9.552, 7.84], [-4.456, 11.296, 7.818], [2.276, 3.13, 7.892], [0.026, 4.845, 7.737], [-2.248, 3.183, 7.839], [-4.546, 6.392, 9.988], [0.044, 0.029, 10.039], [0.038, 6.329, 9.906], [-2.237, 7.722, 9.999], [2.246, 7.801, 10.052], [-6.702, 7.941, 10.259], [-4.431, 11.107, 12.137], [-4.554, 4.734, 12.04], [0.078, 4.809, 12.078], [-6.717, 9.564, 12.464], [-2.112, 9.04, 12.44], [-2.239, 3.028, 12.353], [0.173, 6.112, 14.519], [-5.664, 8.391, 14.587], [-7.922, 6.492, 14.448], [-5.007, 5.619, 14.587], [2.91, 4.932, 14.598], [-2.565, 7.189, 14.614], [0.532, 2.878, 14.586], [-0.237, 8.939, 14.681], [-1.928, 1.441, 14.636], [-2.243, 4.317, 14.831], [-3.071, 9.945, 14.844], [1.265, 4.734, 16.878], [-4.42, 7.102, 16.911], [-1.528, 5.896, 16.991], [-4.057, 4.187, 17.0], [0.862, 7.597, 16.961], [-0.734, 0.071, 16.896], [-6.83, 5.356, 16.886], [-1.079, 2.952, 17.017], [-4.87, 9.964, 16.991], [-7.283, 8.202, 17.007], [-1.928, 8.766, 17.084], [-5.753, 4.038, 19.28], [-6.154, 6.902, 19.247], [-0.06, 1.631, 19.291], [-2.885, 2.838, 19.223], [-3.737, 8.616, 19.259], [-6.557, 9.839, 19.26], [-0.42, 4.577, 19.267], [-3.284, 5.762, 19.254], [-4.095, 11.543, 19.255], [1.999, 6.322, 19.245], [-0.845, 7.453, 19.304], [-5.038, 5.61, 21.524], [-5.439, 8.511, 21.534], [0.661, 3.264, 21.547], [-2.18, 4.435, 21.533], [-3.03, 10.206, 21.555], [3.087, 5.018, 21.563], [0.274, 6.158, 21.563], [-2.563, 7.334, 21.6], [-7.856, 6.732, 21.605], [-1.761, 1.55, 21.56], [-0.123, 9.094, 21.513]]}}, {"contact_face": "(111)", "contact_strains_percent": [2.1, 1.0], "area_angstrom2": 114.0, "formula": "Au90Cd28Te52Zn24", "electron_barrier_eV": 0.71, "hole_barrier_eV": 0.77, "interface_energy_J_per_m2": 0.67, "k_mesh": [4, 2, 1], "largest_force_eV_per_angstrom": 0.053, "relaxation_settled": true, "thickest_mixed_layer_angstrom": 0.0, "contact_atoms": 90, "contact_atoms_over_3.6_angstrom_from_the_semiconductors": 62, "structure_from_the_learned_potential": {"lattice_angstrom": [[-8.936, 0.0, 0.0], [-4.468, -12.753, 0.0], [-2.793, -4.255, 43.55]], "species": ["Au", "Au", "Au", "Au", "Au", "Au", "Au", "Au", "Au", "Au", "Au", "Au", "Au", "Au", "Au", "Au", "Au", "Au", "Au", "Au", "Au", "Au", "Au", "Au", "Au", "Au", "Au", "Au", "Au", "Au", "Cd", "Cd", "Cd", "Te", "Te", "Te", "Cd", "Te", "Te", "Te", "Te", "Zn", "Zn", "Te", "Zn", "Zn", "Cd", "Cd", "Te", "Cd", "Cd", "Te", "Te", "Te", "Zn", "Te", "Zn", "Te", "Zn", "Te", "Zn", "Te", "Te", "Cd", "Te", "Cd", "Te", "Cd", "Te", "Cd", "Zn", "Te", "Zn", "Te", "Zn", "Te", "Zn", "Te", "Te", "Cd", "Te", "Cd", "Te", "Cd", "Te", "Cd", "Zn", "Te", "Zn", "Te", "Zn", "Te", "Zn", "Te", "Te", "Cd", "Te", "Cd", "Te", "Cd", "Te", "Cd", "Zn", "Te", "Zn", "Te", "Zn", "Te", "Zn", "Te", "Te", "Cd", "Te", "Cd", "Te", "Cd", "Te", "Cd", "Zn", "Zn", "Zn", "Zn", "Te", "Te", "Te", "Te", "Te", "Te", "Cd", "Te", "Te", "Cd", "Cd", "Cd", "Au", "Au", "Au", "Au", "Au", "Au", "Au", "Au", "Au", "Au", "Au", "Au", "Au", "Au", "Au", "Au", "Au", "Au", "Au", "Au", "Au", "Au", "Au", "Au", "Au", "Au", "Au", "Au", "Au", "Au", "Au", "Au", "Au", "Au", "Au", "Au", "Au", "Au", "Au", "Au", "Au", "Au", "Au", "Au", "Au", "Au", "Au", "Au", "Au", "Au", "Au", "Au", "Au", "Au", "Au", "Au", "Au", "Au", "Au", "Au"], "cartesian_positions_angstrom": [[-6.871, -10.599, -19.443], [-8.375, -8.003, -19.426], [-11.343, -7.998, -19.402], [-5.358, -8.0, -19.41], [-9.801, -5.478, -19.365], [-9.846, -10.581, -19.38], [-3.932, -5.465, -19.352], [-2.41, -2.895, -19.344], [-3.902, -10.581, -19.368], [-3.907, -0.351, -19.346], [-8.343, -2.898, -19.318], [-5.384, -2.891, -19.304], [-0.906, -0.359, -19.322], [-6.868, -5.538, -19.271], [-6.879, -0.374, -19.247], [-6.873, -8.862, -17.208], [-9.872, -8.877, -17.11], [-9.819, -3.798, -17.051], [-3.866, -8.893, -17.084], [-2.39, -6.231, -17.034], [-6.86, -3.86, -17.017], [-2.42, -1.178, -17.0], [-3.912, -3.811, -16.983], [-5.405, -1.102, -16.936], [-8.392, -1.068, -16.921], [-8.323, -11.359, -16.935], [-5.444, -11.363, -16.918], [-11.329, -11.358, -16.904], [-8.365, -6.321, -16.839], [-5.354, -6.326, -16.827], [-6.778, -9.992, -14.715], [-2.263, -3.436, -14.694], [-11.263, -9.508, -14.669], [-8.859, -7.826, -14.477], [-4.707, -7.806, -14.457], [-4.369, -1.431, -14.382], [-6.562, -3.229, -14.394], [-8.925, -1.625, -14.307], [-11.199, -11.22, -12.391], [-2.264, -4.936, -12.311], [-6.705, -11.296, -12.26], [-13.393, -12.718, -12.226], [-8.969, -6.364, -12.229], [-6.705, -4.967, -12.226], [-8.974, -12.66, -12.193], [-4.469, -6.386, -12.191], [-11.168, -9.585, -10.08], [-2.245, -3.166, -10.098], [-4.494, -1.448, -10.036], [-6.705, -9.533, -10.047], [-6.712, -3.184, -10.037], [-8.954, -7.842, -10.028], [-8.936, -1.452, -10.027], [-4.456, -7.857, -10.004], [-8.95, -6.368, -7.805], [-11.175, -11.286, -7.828], [-4.461, -6.362, -7.799], [-6.71, -11.282, -7.826], [-4.474, 0.006, -7.802], [-6.707, -4.916, -7.813], [-8.943, 0.01, -7.8], [-2.238, -4.888, -7.841], [-8.936, -7.841, -5.585], [-11.169, -9.564, -5.585], [-4.468, -7.841, -5.585], [-6.702, -9.564, -5.585], [-4.468, -1.464, -5.585], [-6.702, -3.188, -5.585], [-8.936, -1.464, -5.585], [-2.234, -3.188, -5.585], [-8.936, -6.376, -3.351], [-11.169, -11.288, -3.351], [-4.468, -6.376, -3.351], [-6.702, -11.288, -3.351], [-4.468, 0.0, -3.351], [-6.702, -4.912, -3.351], [-8.936, 0.0, -3.351], [-2.234, -4.912, -3.351], [-8.936, -7.841, -1.117], [-11.169, -9.564, -1.117], [-4.468, -7.841, -1.117], [-6.702, -9.564, -1.117], [-4.468, -1.464, -1.117], [-6.702, -3.188, -1.117], [-8.936, -1.464, -1.117], [-2.234, -3.188, -1.117], [-8.936, -6.376, 1.117], [-11.169, -11.288, 1.117], [-4.468, -6.376, 1.117], [-6.702, -11.288, 1.117], [-4.468, 0.0, 1.117], [-6.702, -4.912, 1.117], [-8.936, 0.0, 1.117], [-2.234, -4.912, 1.117], [-8.936, -7.841, 3.351], [-11.169, -9.564, 3.351], [-4.468, -7.841, 3.351], [-6.702, -9.564, 3.351], [-4.468, -1.464, 3.351], [-6.702, -3.188, 3.351], [-8.936, -1.464, 3.351], [-2.234, -3.188, 3.351], [-8.936, -6.376, 5.585], [-11.169, -11.288, 5.585], [-4.468, -6.376, 5.585], [-6.702, -11.288, 5.585], [-4.468, 0.0, 5.585], [-6.702, -4.912, 5.585], [-8.936, 0.0, 5.585], [-2.234, -4.912, 5.585], [-8.915, -7.865, 7.794], [-11.164, -9.549, 7.817], [-4.482, -7.867, 7.791], [-6.697, -9.606, 7.848], [-4.459, -1.472, 7.802], [-6.696, -3.205, 7.853], [-8.936, -1.471, 7.804], [-2.227, -3.193, 7.821], [-8.905, -12.694, 9.968], [-4.488, -12.704, 9.978], [-4.485, -6.393, 9.985], [-8.902, -6.389, 9.989], [-2.229, -4.999, 9.989], [-11.168, -11.314, 10.026], [-6.693, -4.941, 10.095], [-6.697, -11.231, 10.161], [-8.921, -1.558, 12.098], [-4.504, -1.524, 12.106], [-2.259, -3.254, 12.138], [-4.291, -7.836, 12.237], [-9.089, -7.834, 12.241], [-6.689, -9.513, 12.438], [-6.699, -3.4, 12.463], [-11.158, -10.025, 12.484], [-9.636, -6.343, 14.627], [-3.731, -6.349, 14.626], [-6.684, -11.389, 14.671], [-9.704, -11.391, 14.69], [-12.587, -11.39, 14.687], [-0.705, -1.107, 14.701], [-3.71, -1.123, 14.703], [-5.18, -3.854, 14.78], [-2.217, -3.909, 14.774], [-8.184, -3.848, 14.79], [-6.678, -1.225, 14.791], [-6.683, -6.286, 14.834], [-8.144, -8.907, 14.866], [-5.221, -8.912, 14.866], [-11.15, -8.879, 14.967], [-2.212, -2.054, 17.0], [-5.191, -12.286, 17.069], [-8.17, -12.287, 17.07], [-11.148, -7.134, 17.118], [-9.656, -4.664, 17.103], [-3.708, -4.666, 17.101], [-5.171, -2.088, 17.099], [-8.192, -2.084, 17.102], [-5.178, -7.175, 17.162], [-8.187, -7.172, 17.166], [-11.148, -12.291, 17.128], [-6.683, -9.73, 17.176], [-6.682, -4.626, 17.198], [-9.638, -9.749, 17.208], [-3.726, -9.75, 17.208], [-5.184, -5.479, 19.51], [-8.184, -5.473, 19.517], [-6.685, -8.023, 19.525], [-2.214, -5.47, 19.493], [-9.667, -8.019, 19.517], [-8.161, -10.596, 19.491], [-3.697, -8.021, 19.515], [-11.15, -10.59, 19.496], [-5.184, -0.387, 19.46], [-5.206, -10.594, 19.489], [-8.183, -0.386, 19.463], [-6.685, -2.924, 19.472], [-2.213, -0.393, 19.445], [-9.679, -2.933, 19.438], [-3.684, -2.936, 19.429], [-6.692, -6.326, 21.86], [-9.664, -6.316, 21.872], [-8.191, -8.871, 21.884], [-3.696, -6.326, 21.86], [-11.133, -8.874, 21.872], [-9.656, -11.423, 21.817], [-5.194, -8.87, 21.878], [-12.65, -11.423, 21.812], [-6.69, -1.233, 21.793], [-6.681, -11.423, 21.818], [-0.732, -1.238, 21.814], [-8.195, -3.779, 21.858], [-3.697, -1.236, 21.792], [-2.208, -3.781, 21.86], [-5.187, -3.792, 21.826]]}, "structure_relaxed_in_r2scan": {"lattice_angstrom": [[-8.936, 0.0, 0.0], [-4.468, -12.753, 0.0], [-2.774, -4.273, 43.493]], "species": ["Au", "Au", "Au", "Au", "Au", "Au", "Au", "Au", "Au", "Au", "Au", "Au", "Au", "Au", "Au", "Au", "Au", "Au", "Au", "Au", "Au", "Au", "Au", "Au", "Au", "Au", "Au", "Au", "Au", "Au", "Cd", "Cd", "Cd", "Te", "Te", "Te", "Cd", "Te", "Te", "Te", "Te", "Zn", "Zn", "Te", "Zn", "Zn", "Cd", "Cd", "Te", "Cd", "Cd", "Te", "Te", "Te", "Zn", "Te", "Zn", "Te", "Zn", "Te", "Zn", "Te", "Te", "Cd", "Te", "Cd", "Te", "Cd", "Te", "Cd", "Zn", "Te", "Zn", "Te", "Zn", "Te", "Zn", "Te", "Te", "Cd", "Te", "Cd", "Te", "Cd", "Te", "Cd", "Zn", "Te", "Zn", "Te", "Zn", "Te", "Zn", "Te", "Te", "Cd", "Te", "Cd", "Te", "Cd", "Te", "Cd", "Zn", "Te", "Zn", "Te", "Zn", "Te", "Zn", "Te", "Te", "Cd", "Te", "Cd", "Te", "Cd", "Te", "Cd", "Zn", "Zn", "Zn", "Zn", "Te", "Te", "Te", "Te", "Te", "Te", "Cd", "Te", "Te", "Cd", "Cd", "Cd", "Au", "Au", "Au", "Au", "Au", "Au", "Au", "Au", "Au", "Au", "Au", "Au", "Au", "Au", "Au", "Au", "Au", "Au", "Au", "Au", "Au", "Au", "Au", "Au", "Au", "Au", "Au", "Au", "Au", "Au", "Au", "Au", "Au", "Au", "Au", "Au", "Au", "Au", "Au", "Au", "Au", "Au", "Au", "Au", "Au", "Au", "Au", "Au", "Au", "Au", "Au", "Au", "Au", "Au", "Au", "Au", "Au", "Au", "Au", "Au"], "cartesian_positions_angstrom": [[-6.872, -10.608, -19.459], [-8.385, -8.004, -19.434], [-11.342, -7.984, -19.394], [-5.348, -8.002, -19.41], [-9.791, -5.474, -19.369], [-9.851, -10.581, -19.375], [-3.95, -5.458, -19.354], [-2.414, -2.9, -19.365], [-3.91, -10.574, -19.363], [-3.919, -0.333, -19.351], [-8.342, -2.894, -19.311], [-5.376, -2.878, -19.302], [-0.893, -0.347, -19.328], [-6.872, -5.555, -19.274], [-6.883, -0.368, -19.227], [-6.872, -8.849, -17.247], [-9.844, -8.863, -17.099], [-9.822, -3.798, -17.057], [-3.879, -8.873, -17.069], [-2.387, -6.253, -17.06], [-6.842, -3.851, -17.044], [-2.418, -1.196, -17.07], [-3.894, -3.812, -16.983], [-5.379, -1.104, -16.919], [-8.408, -1.06, -16.906], [-8.318, -11.349, -16.944], [-5.443, -11.345, -16.93], [-11.328, -11.346, -16.921], [-8.362, -6.307, -16.833], [-5.342, -6.317, -16.809], [-6.793, -9.97, -14.735], [-2.273, -3.377, -14.69], [-11.262, -9.514, -14.692], [-8.865, -7.846, -14.449], [-4.706, -7.844, -14.428], [-4.416, -1.482, -14.335], [-6.581, -3.282, -14.403], [-8.908, -1.658, -14.286], [-11.194, -11.221, -12.405], [-2.255, -4.939, -12.33], [-6.703, -11.312, -12.284], [-13.382, -12.732, -12.241], [-8.968, -6.38, -12.226], [-6.698, -4.993, -12.217], [-8.978, -12.679, -12.192], [-4.449, -6.404, -12.193], [-11.169, -9.595, -10.095], [-2.244, -3.17, -10.118], [-4.488, -1.457, -10.022], [-6.706, -9.544, -10.075], [-6.714, -3.186, -10.051], [-8.953, -7.857, -10.018], [-8.936, -1.458, -10.024], [-4.453, -7.869, -9.992], [-8.948, -6.366, -7.806], [-11.173, -11.285, -7.83], [-4.459, -6.359, -7.798], [-6.707, -11.278, -7.831], [-4.47, 0.01, -7.8], [-6.705, -4.914, -7.814], [-8.942, 0.011, -7.802], [-2.235, -4.884, -7.847], [-8.936, -7.841, -5.585], [-11.169, -9.564, -5.585], [-4.468, -7.841, -5.585], [-6.702, -9.564, -5.585], [-4.468, -1.464, -5.585], [-6.702, -3.188, -5.585], [-8.936, -1.464, -5.585], [-2.234, -3.188, -5.585], [-8.936, -6.376, -3.351], [-11.169, -11.288, -3.351], [-4.468, -6.376, -3.351], [-6.702, -11.288, -3.351], [-4.468, 0.0, -3.351], [-6.702, -4.912, -3.351], [-8.936, 0.0, -3.351], [-2.234, -4.912, -3.351], [-8.936, -7.841, -1.117], [-11.169, -9.564, -1.117], [-4.468, -7.841, -1.117], [-6.702, -9.564, -1.117], [-4.468, -1.464, -1.117], [-6.702, -3.188, -1.117], [-8.936, -1.464, -1.117], [-2.234, -3.188, -1.117], [-8.936, -6.376, 1.117], [-11.169, -11.288, 1.117], [-4.468, -6.376, 1.117], [-6.702, -11.288, 1.117], [-4.468, 0.0, 1.117], [-6.702, -4.912, 1.117], [-8.936, 0.0, 1.117], [-2.234, -4.912, 1.117], [-8.936, -7.841, 3.351], [-11.169, -9.564, 3.351], [-4.468, -7.841, 3.351], [-6.702, -9.564, 3.351], [-4.468, -1.464, 3.351], [-6.702, -3.188, 3.351], [-8.936, -1.464, 3.351], [-2.234, -3.188, 3.351], [-8.936, -6.376, 5.585], [-11.169, -11.288, 5.585], [-4.468, -6.376, 5.585], [-6.702, -11.288, 5.585], [-4.468, 0.0, 5.585], [-6.702, -4.912, 5.585], [-8.936, 0.0, 5.585], [-2.234, -4.912, 5.585], [-8.919, -7.866, 7.781], [-11.169, -9.552, 7.833], [-4.484, -7.868, 7.782], [-6.702, -9.602, 7.854], [-4.463, -1.46, 7.798], [-6.699, -3.199, 7.861], [-8.935, -1.461, 7.799], [-2.231, -3.178, 7.822], [-8.901, -12.697, 9.988], [-4.501, -12.704, 9.996], [-4.495, -6.388, 9.986], [-8.902, -6.384, 9.986], [-2.234, -4.988, 9.976], [-11.17, -11.305, 10.054], [-6.697, -4.92, 10.107], [-6.699, -11.208, 10.178], [-8.956, -1.581, 12.076], [-4.484, -1.554, 12.084], [-2.262, -3.304, 12.181], [-4.315, -7.826, 12.213], [-9.078, -7.82, 12.205], [-6.698, -9.496, 12.477], [-6.705, -3.348, 12.483], [-11.152, -9.954, 12.498], [-9.628, -6.371, 14.625], [-3.757, -6.37, 14.632], [-6.687, -11.38, 14.696], [-9.719, -11.377, 14.697], [-12.586, -11.381, 14.699], [-0.689, -1.089, 14.693], [-3.747, -1.085, 14.695], [-5.194, -3.87, 14.803], [-2.216, -3.944, 14.809], [-8.188, -3.874, 14.8], [-6.685, -1.21, 14.864], [-6.69, -6.318, 14.887], [-8.168, -8.927, 14.894], [-5.207, -8.935, 14.891], [-11.148, -8.886, 15.02], [-2.221, -2.058, 16.981], [-5.188, -12.299, 17.076], [-8.18, -12.295, 17.072], [-11.154, -7.129, 17.141], [-9.652, -4.668, 17.122], [-3.718, -4.672, 17.114], [-5.164, -2.103, 17.115], [-8.214, -2.096, 17.108], [-5.183, -7.188, 17.182], [-8.198, -7.177, 17.178], [-11.153, -12.292, 17.154], [-6.682, -9.742, 17.196], [-6.691, -4.622, 17.208], [-9.63, -9.754, 17.245], [-3.737, -9.755, 17.237], [-5.185, -5.493, 19.493], [-8.178, -5.478, 19.516], [-6.69, -8.033, 19.529], [-2.21, -5.473, 19.482], [-9.663, -8.014, 19.515], [-8.148, -10.614, 19.486], [-3.693, -8.027, 19.518], [-11.149, -10.6, 19.493], [-5.179, -0.399, 19.443], [-5.208, -10.606, 19.489], [-8.19, -0.395, 19.457], [-6.693, -2.924, 19.468], [-2.207, -0.399, 19.422], [-9.682, -2.934, 19.425], [-3.672, -2.945, 19.413], [-6.688, -6.331, 21.831], [-9.659, -6.32, 21.856], [-8.199, -8.875, 21.854], [-3.683, -6.332, 21.828], [-11.12, -8.881, 21.838], [-9.645, -11.439, 21.778], [-5.186, -8.88, 21.841], [-12.645, -11.429, 21.776], [-6.687, -1.241, 21.76], [-6.676, -11.431, 21.79], [-0.732, -1.247, 21.795], [-8.198, -3.781, 21.824], [-3.688, -1.247, 21.748], [-2.199, -3.791, 21.828], [-5.176, -3.807, 21.774]]}}, {"contact_face": "(100)", "contact_strains_percent": [2.8, -2.2], "area_angstrom2": 85.5, "formula": "Au72Cd21Te39Zn18", "electron_barrier_eV": 0.64, "hole_barrier_eV": 0.83, "interface_energy_J_per_m2": 0.67, "k_mesh": [4, 2, 1], "largest_force_eV_per_angstrom": 0.04, "relaxation_settled": true, "thickest_mixed_layer_angstrom": 0.0, "contact_atoms": 72, "contact_atoms_over_3.6_angstrom_from_the_semiconductors": 50, "structure_from_the_learned_potential": {"lattice_angstrom": [[0.0, 6.376, 0.0], [-13.403, 0.0, 0.0], [4.931, 1.268, 44.044]], "species": ["Au", "Au", "Au", "Au", "Au", "Au", "Au", "Au", "Au", "Au", "Au", "Au", "Au", "Au", "Au", "Au", "Au", "Au", "Au", "Au", "Au", "Cd", "Cd", "Te", "Te", "Cd", "Te", "Te", "Zn", "Te", "Zn", "Te", "Zn", "Cd", "Te", "Cd", "Te", "Te", "Cd", "Zn", "Te", "Zn", "Te", "Zn", "Te", "Te", "Cd", "Te", "Cd", "Te", "Cd", "Zn", "Te", "Zn", "Te", "Zn", "Te", "Te", "Cd", "Te", "Cd", "Te", "Cd", "Zn", "Te", "Zn", "Te", "Zn", "Te", "Te", "Cd", "Te", "Cd", "Te", "Cd", "Zn", "Te", "Zn", "Te", "Zn", "Te", "Te", "Cd", "Te", "Cd", "Te", "Cd", "Zn", "Zn", "Te", "Zn", "Te", "Te", "Te", "Cd", "Te", "Te", "Cd", "Cd", "Au", "Au", "Au", "Au", "Au", "Au", "Au", "Au", "Au", "Au", "Au", "Au", "Au", "Au", "Au", "Au", "Au", "Au", "Au", "Au", "Au", "Au", "Au", "Au", "Au", "Au", "Au", "Au", "Au", "Au", "Au", "Au", "Au", "Au", "Au", "Au", "Au", "Au", "Au", "Au", "Au", "Au", "Au", "Au", "Au", "Au", "Au", "Au", "Au", "Au", "Au"], "cartesian_positions_angstrom": [[-13.221, 3.064, -19.02], [-5.229, 0.447, -19.012], [-6.546, 3.048, -19.004], [-1.2, 5.631, -19.011], [-9.255, 1.695, -18.963], [-11.91, 0.449, -18.977], [-3.873, 4.328, -18.987], [-2.583, 1.724, -18.954], [-7.887, 5.569, -18.918], [-10.569, 4.326, -18.906], [-1.85, 3.773, -17.057], [-8.584, 3.541, -16.956], [-11.269, 2.361, -16.946], [-4.624, 2.347, -16.936], [-12.559, 4.986, -16.914], [-0.625, 1.214, -16.921], [-5.91, 4.97, -16.895], [-7.171, 1.1, -16.876], [-3.199, 6.279, -16.742], [-9.789, 6.318, -16.696], [-12.154, 0.638, -14.975], [-2.589, 2.188, -14.966], [-6.65, 3.0, -14.86], [-4.302, 4.877, -14.518], [-8.938, 4.966, -14.404], [-11.177, 3.28, -14.342], [-0.218, 4.693, -14.261], [-6.666, 1.534, -12.4], [-4.49, 6.373, -12.283], [-2.263, 1.462, -12.282], [-0.058, 6.38, -12.202], [-11.152, 1.385, -12.202], [-8.846, 0.055, -12.161], [-6.674, 3.165, -10.086], [-4.495, 4.936, -10.05], [-2.262, 3.234, -10.062], [-8.899, 4.901, -10.015], [-0.01, 4.914, -9.992], [-11.169, 3.234, -10.011], [-8.923, 0.005, -7.797], [-11.165, 1.461, -7.82], [-4.469, 0.008, -7.806], [-6.699, 1.473, -7.832], [-13.413, 0.02, -7.788], [-2.244, 1.482, -7.84], [-8.936, 4.912, -5.585], [-11.169, 3.188, -5.585], [-4.468, 4.912, -5.585], [-6.702, 3.188, -5.585], [-13.403, 4.912, -5.585], [-2.234, 3.188, -5.585], [-8.936, 0.0, -3.351], [-11.169, 1.464, -3.351], [-4.468, 0.0, -3.351], [-6.702, 1.464, -3.351], [-13.403, 0.0, -3.351], [-2.234, 1.464, -3.351], [-8.936, 4.912, -1.117], [-11.169, 3.188, -1.117], [-4.468, 4.912, -1.117], [-6.702, 3.188, -1.117], [-13.403, 4.912, -1.117], [-2.234, 3.188, -1.117], [-8.936, 0.0, 1.117], [-11.169, 1.464, 1.117], [-4.468, 0.0, 1.117], [-6.702, 1.464, 1.117], [-13.403, 0.0, 1.117], [-2.234, 1.464, 1.117], [-8.936, 4.912, 3.351], [-11.169, 3.188, 3.351], [-4.468, 4.912, 3.351], [-6.702, 3.188, 3.351], [-13.403, 4.912, 3.351], [-2.234, 3.188, 3.351], [-8.936, 0.0, 5.585], [-11.169, 1.464, 5.585], [-4.468, 0.0, 5.585], [-6.702, 1.464, 5.585], [-13.403, 0.0, 5.585], [-2.234, 1.464, 5.585], [-8.959, 4.918, 7.818], [-11.136, 3.144, 7.845], [-4.481, 4.891, 7.781], [-6.733, 3.204, 7.817], [-13.36, 4.886, 7.79], [-2.227, 3.219, 7.794], [-13.306, 0.046, 9.931], [-4.52, 6.369, 9.986], [-2.21, 1.372, 9.982], [-8.95, 6.364, 10.049], [-6.723, 1.452, 10.054], [-11.128, 1.524, 10.168], [-4.679, 4.683, 12.038], [-2.234, 3.276, 12.109], [-13.4, 4.962, 12.174], [-8.766, 4.873, 12.285], [-11.117, 3.001, 12.622], [-7.055, 2.181, 12.732], [-3.207, 0.632, 12.75], [-0.846, 6.315, 14.467], [-7.656, 6.277, 14.516], [-11.63, 1.1, 14.639], [-10.367, 4.971, 14.656], [-5.085, 1.21, 14.689], [-9.082, 2.348, 14.703], [-3.615, 4.982, 14.688], [-13.046, 3.539, 14.721], [-2.324, 2.36, 14.715], [-6.31, 3.769, 14.821], [-1.622, 4.322, 16.677], [-12.344, 5.567, 16.681], [-7.038, 1.721, 16.722], [-8.328, 4.327, 16.753], [-0.309, 1.692, 16.731], [-2.964, 0.445, 16.748], [-5.655, 5.626, 16.779], [-11.001, 3.048, 16.766], [-9.686, 0.446, 16.776], [-4.276, 3.058, 16.79], [-3.631, 4.941, 18.847], [-2.292, 2.378, 18.819], [-0.939, 6.192, 18.799], [-6.321, 3.65, 18.826], [-4.97, 1.124, 18.83], [-10.338, 4.933, 18.842], [-8.997, 2.382, 18.823], [-7.654, 6.213, 18.844], [-13.034, 3.651, 18.791], [-11.687, 1.112, 18.813], [-4.302, 3.018, 20.918], [-2.96, 0.464, 20.914], [-1.622, 4.292, 20.898], [-6.978, 1.745, 20.912], [-5.638, 5.57, 20.916], [-11.011, 3.019, 20.897], [-9.67, 0.472, 20.911], [-8.319, 4.294, 20.911], [-0.291, 1.743, 20.889], [-12.348, 5.564, 20.891], [-4.954, 1.089, 23.012], [-3.646, 4.924, 23.016], [-2.301, 2.384, 22.992], [-7.648, 6.218, 22.97], [-6.305, 3.652, 22.998], [-11.679, 1.11, 22.965], [-10.345, 4.922, 22.99], [-8.992, 2.4, 22.988], [-0.954, 6.204, 22.963], [-13.019, 3.653, 22.983]]}, "structure_relaxed_in_r2scan": {"lattice_angstrom": [[0.0, 6.376, 0.0], [-13.403, 0.0, 0.0], [4.948, 1.335, 44.009]], "species": ["Au", "Au", "Au", "Au", "Au", "Au", "Au", "Au", "Au", "Au", "Au", "Au", "Au", "Au", "Au", "Au", "Au", "Au", "Au", "Au", "Au", "Cd", "Cd", "Te", "Te", "Cd", "Te", "Te", "Zn", "Te", "Zn", "Te", "Zn", "Cd", "Te", "Cd", "Te", "Te", "Cd", "Zn", "Te", "Zn", "Te", "Zn", "Te", "Te", "Cd", "Te", "Cd", "Te", "Cd", "Zn", "Te", "Zn", "Te", "Zn", "Te", "Te", "Cd", "Te", "Cd", "Te", "Cd", "Zn", "Te", "Zn", "Te", "Zn", "Te", "Te", "Cd", "Te", "Cd", "Te", "Cd", "Zn", "Te", "Zn", "Te", "Zn", "Te", "Te", "Cd", "Te", "Cd", "Te", "Cd", "Zn", "Zn", "Te", "Zn", "Te", "Te", "Te", "Cd", "Te", "Te", "Cd", "Cd", "Au", "Au", "Au", "Au", "Au", "Au", "Au", "Au", "Au", "Au", "Au", "Au", "Au", "Au", "Au", "Au", "Au", "Au", "Au", "Au", "Au", "Au", "Au", "Au", "Au", "Au", "Au", "Au", "Au", "Au", "Au", "Au", "Au", "Au", "Au", "Au", "Au", "Au", "Au", "Au", "Au", "Au", "Au", "Au", "Au", "Au", "Au", "Au", "Au", "Au", "Au"], "cartesian_positions_angstrom": [[-13.216, 3.029, -19.036], [-5.25, 0.425, -19.047], [-6.545, 3.034, -18.999], [-1.197, 5.605, -19.044], [-9.286, 1.665, -18.984], [-11.926, 0.444, -18.991], [-3.885, 4.315, -19.001], [-2.62, 1.679, -18.962], [-7.895, 5.566, -18.929], [-10.56, 4.317, -18.913], [-1.875, 3.757, -17.092], [-8.559, 3.547, -16.972], [-11.231, 2.381, -16.963], [-4.612, 2.335, -16.927], [-12.582, 4.945, -16.969], [-0.669, 1.204, -16.944], [-5.889, 4.977, -16.896], [-7.154, 1.11, -16.899], [-3.202, 6.261, -16.734], [-9.761, 6.311, -16.699], [-12.138, 0.608, -15.08], [-2.563, 2.21, -14.948], [-6.624, 3.022, -14.878], [-4.289, 4.896, -14.473], [-8.967, 4.924, -14.381], [-11.214, 3.228, -14.344], [-0.194, 4.736, -14.247], [-6.671, 1.552, -12.414], [-4.497, 6.386, -12.29], [-2.252, 1.471, -12.269], [-0.03, 6.379, -12.192], [-11.145, 1.399, -12.167], [-8.85, 0.052, -12.189], [-6.681, 3.174, -10.106], [-4.499, 4.948, -10.042], [-2.268, 3.252, -10.073], [-8.896, 4.917, -10.008], [-0.01, 4.917, -9.969], [-11.162, 3.246, -10.018], [-8.921, 0.014, -7.797], [-11.161, 1.47, -7.812], [-4.47, 0.014, -7.805], [-6.697, 1.484, -7.836], [-13.413, 0.032, -7.783], [-2.245, 1.491, -7.842], [-8.936, 4.912, -5.585], [-11.169, 3.188, -5.585], [-4.468, 4.912, -5.585], [-6.702, 3.188, -5.585], [-13.403, 4.912, -5.585], [-2.234, 3.188, -5.585], [-8.936, 0.0, -3.351], [-11.169, 1.464, -3.351], [-4.468, 0.0, -3.351], [-6.702, 1.464, -3.351], [-13.403, 0.0, -3.351], [-2.234, 1.464, -3.351], [-8.936, 4.912, -1.117], [-11.169, 3.188, -1.117], [-4.468, 4.912, -1.117], [-6.702, 3.188, -1.117], [-13.403, 4.912, -1.117], [-2.234, 3.188, -1.117], [-8.936, 0.0, 1.117], [-11.169, 1.464, 1.117], [-4.468, 0.0, 1.117], [-6.702, 1.464, 1.117], [-13.403, 0.0, 1.117], [-2.234, 1.464, 1.117], [-8.936, 4.912, 3.351], [-11.169, 3.188, 3.351], [-4.468, 4.912, 3.351], [-6.702, 3.188, 3.351], [-13.403, 4.912, 3.351], [-2.234, 3.188, 3.351], [-8.936, 0.0, 5.585], [-11.169, 1.464, 5.585], [-4.468, 0.0, 5.585], [-6.702, 1.464, 5.585], [-13.403, 0.0, 5.585], [-2.234, 1.464, 5.585], [-8.965, 4.915, 7.808], [-11.145, 3.134, 7.867], [-4.484, 4.881, 7.756], [-6.74, 3.205, 7.826], [-13.358, 4.887, 7.782], [-2.224, 3.223, 7.799], [-13.313, 0.012, 9.97], [-4.501, 6.35, 9.976], [-2.209, 1.358, 9.935], [-8.962, 6.341, 10.062], [-6.72, 1.436, 10.042], [-11.135, 1.51, 10.185], [-4.666, 4.703, 12.03], [-2.293, 3.188, 12.101], [-13.453, 4.88, 12.166], [-8.755, 4.838, 12.25], [-11.094, 2.998, 12.643], [-7.044, 2.158, 12.729], [-3.195, 0.578, 12.867], [-0.819, 6.304, 14.49], [-7.645, 6.26, 14.505], [-11.617, 1.09, 14.66], [-10.332, 4.963, 14.674], [-5.127, 1.209, 14.725], [-9.068, 2.328, 14.705], [-3.629, 4.922, 14.751], [-13.006, 3.544, 14.746], [-2.3, 2.368, 14.743], [-6.325, 3.765, 14.855], [-1.607, 4.312, 16.7], [-12.349, 5.572, 16.701], [-7.054, 1.725, 16.75], [-8.336, 4.331, 16.78], [-0.315, 1.689, 16.754], [-2.969, 0.44, 16.767], [-5.656, 5.622, 16.81], [-10.992, 3.05, 16.779], [-9.701, 0.442, 16.802], [-4.262, 3.049, 16.829], [-3.622, 4.959, 18.86], [-2.292, 2.372, 18.834], [-0.933, 6.191, 18.806], [-6.323, 3.658, 18.822], [-4.972, 1.132, 18.83], [-10.342, 4.943, 18.851], [-9.009, 2.376, 18.815], [-7.665, 6.218, 18.852], [-13.032, 3.653, 18.779], [-11.697, 1.117, 18.83], [-4.301, 3.03, 20.911], [-2.948, 0.484, 20.908], [-1.633, 4.291, 20.886], [-6.967, 1.766, 20.893], [-5.644, 5.585, 20.895], [-11.014, 3.03, 20.888], [-9.67, 0.495, 20.907], [-8.326, 4.3, 20.892], [-0.293, 1.759, 20.885], [-12.355, 5.569, 20.875], [-4.958, 1.094, 22.98], [-3.651, 4.948, 23.003], [-2.305, 2.42, 22.962], [-7.647, 6.241, 22.94], [-6.295, 3.681, 22.953], [-11.682, 1.13, 22.931], [-10.341, 4.948, 22.967], [-8.986, 2.442, 22.96], [-0.965, 6.217, 22.937], [-13.007, 3.69, 22.96]]}}, {"contact_face": "(111)", "contact_strains_percent": [6.4, -0.8], "area_angstrom2": 85.5, "formula": "Au66Cd21Te39Zn18", "electron_barrier_eV": 0.75, "hole_barrier_eV": 0.73, "interface_energy_J_per_m2": 0.64, "k_mesh": [4, 2, 1], "largest_force_eV_per_angstrom": 0.041, "relaxation_settled": true, "thickest_mixed_layer_angstrom": 0.0, "contact_atoms": 66, "contact_atoms_over_3.6_angstrom_from_the_semiconductors": 44, "structure_from_the_learned_potential": {"lattice_angstrom": [[4.468, 6.376, 0.0], [-8.936, 6.376, 0.0], [0.529, -1.487, 43.261]], "species": ["Au", "Au", "Au", "Au", "Au", "Au", "Au", "Au", "Au", "Au", "Au", "Au", "Au", "Au", "Au", "Au", "Au", "Au", "Au", "Au", "Au", "Au", "Cd", "Cd", "Te", "Cd", "Te", "Te", "Te", "Te", "Te", "Zn", "Zn", "Zn", "Cd", "Cd", "Te", "Te", "Cd", "Te", "Zn", "Te", "Zn", "Te", "Zn", "Te", "Te", "Cd", "Te", "Cd", "Te", "Cd", "Zn", "Te", "Zn", "Te", "Zn", "Te", "Te", "Cd", "Te", "Cd", "Te", "Cd", "Zn", "Te", "Zn", "Te", "Zn", "Te", "Te", "Cd", "Te", "Cd", "Te", "Cd", "Zn", "Te", "Zn", "Te", "Zn", "Te", "Te", "Cd", "Te", "Cd", "Te", "Cd", "Zn", "Zn", "Zn", "Te", "Te", "Te", "Te", "Te", "Cd", "Te", "Cd", "Cd", "Au", "Au", "Au", "Au", "Au", "Au", "Au", "Au", "Au", "Au", "Au", "Au", "Au", "Au", "Au", "Au", "Au", "Au", "Au", "Au", "Au", "Au", "Au", "Au", "Au", "Au", "Au", "Au", "Au", "Au", "Au", "Au", "Au", "Au", "Au", "Au", "Au", "Au", "Au", "Au", "Au", "Au", "Au", "Au"], "cartesian_positions_angstrom": [[0.173, 3.168, -19.333], [-2.713, 2.581, -19.336], [-3.95, 7.704, -19.298], [-6.794, 7.157, -19.294], [3.782, 6.654, -19.261], [-1.052, 8.274, -19.271], [0.946, 6.068, -19.27], [-4.748, 4.797, -19.264], [-1.93, 5.51, -19.269], [-3.142, 10.666, -19.23], [-5.936, 10.149, -19.207], [-1.511, 3.779, -17.11], [-2.725, 8.835, -17.028], [-5.521, 8.302, -16.991], [1.431, 4.468, -16.99], [-6.367, 5.444, -16.97], [-3.567, 6.094, -16.908], [0.622, 1.606, -16.911], [-4.73, 11.639, -16.897], [2.212, 7.386, -16.892], [0.092, 9.375, -16.893], [-0.669, 6.625, -16.792], [-6.858, 9.234, -14.718], [-2.388, 2.863, -14.662], [-0.125, 4.92, -14.526], [-2.021, 9.649, -14.539], [-4.309, 5.091, -14.406], [-4.54, 11.0, -14.281], [-2.172, 7.906, -12.303], [-6.767, 7.807, -12.294], [2.23, 7.783, -12.294], [-4.484, 12.685, -12.227], [-0.014, 6.374, -12.239], [-4.441, 6.524, -12.167], [-2.249, 3.189, -10.084], [2.212, 3.171, -10.064], [-0.011, 4.897, -10.041], [-4.451, 4.954, -10.031], [-2.203, 9.597, -10.045], [-4.484, 11.256, -9.998], [-4.461, 6.395, -7.794], [-2.225, 7.852, -7.823], [-8.949, 6.382, -7.803], [-6.711, 7.834, -7.818], [-0.002, 6.376, -7.812], [2.222, 7.85, -7.834], [-4.468, 4.912, -5.585], [-2.234, 9.564, -5.585], [-4.468, 11.288, -5.585], [2.234, 3.188, -5.585], [0.0, 4.912, -5.585], [-2.234, 3.188, -5.585], [-4.468, 6.376, -3.351], [-2.234, 7.841, -3.351], [-8.936, 6.376, -3.351], [-6.702, 7.841, -3.351], [0.0, 6.376, -3.351], [2.234, 7.841, -3.351], [-4.468, 4.912, -1.117], [-2.234, 9.564, -1.117], [-4.468, 11.288, -1.117], [2.234, 3.188, -1.117], [0.0, 4.912, -1.117], [-2.234, 3.188, -1.117], [-4.468, 6.376, 1.117], [-2.234, 7.841, 1.117], [-8.936, 6.376, 1.117], [-6.702, 7.841, 1.117], [0.0, 6.376, 1.117], [2.234, 7.841, 1.117], [-4.468, 4.912, 3.351], [-2.234, 9.564, 3.351], [-4.468, 11.288, 3.351], [2.234, 3.188, 3.351], [0.0, 4.912, 3.351], [-2.234, 3.188, 3.351], [-4.468, 6.376, 5.585], [-2.234, 7.841, 5.585], [-8.936, 6.376, 5.585], [-6.702, 7.841, 5.585], [0.0, 6.376, 5.585], [2.234, 7.841, 5.585], [-4.477, 4.873, 7.776], [-2.251, 9.544, 7.836], [-4.477, 11.266, 7.802], [2.229, 3.169, 7.844], [0.022, 4.928, 7.816], [-2.204, 3.199, 7.812], [0.026, 6.5, 9.955], [-8.933, 6.359, 10.002], [-4.486, 6.316, 9.994], [-2.292, 7.796, 10.058], [-6.702, 7.789, 10.072], [2.3, 7.873, 10.065], [-4.528, 4.63, 12.038], [0.156, 5.073, 12.212], [-2.029, 3.248, 12.282], [-4.567, 11.291, 12.28], [-6.818, 9.247, 12.442], [-2.368, 9.232, 12.468], [3.864, 6.584, 14.556], [-6.668, 7.336, 14.636], [-3.798, 7.94, 14.66], [0.979, 6.128, 14.66], [-4.669, 5.202, 14.67], [0.143, 2.972, 14.682], [-1.836, 5.483, 14.721], [-2.978, 10.791, 14.769], [-1.012, 8.345, 14.762], [-2.672, 2.502, 14.808], [-5.892, 10.097, 14.888], [2.264, 7.161, 16.988], [-6.247, 5.588, 17.022], [-4.272, 3.288, 17.02], [1.386, 4.361, 17.036], [-3.412, 6.145, 17.022], [0.598, 1.438, 17.026], [-1.416, 3.798, 17.029], [-2.626, 9.076, 17.069], [-4.646, 11.354, 17.087], [-0.575, 6.703, 17.063], [-5.448, 8.414, 17.101], [-1.389, 10.233, 19.373], [-2.207, 7.35, 19.345], [-3.018, 4.436, 19.345], [-7.869, 6.181, 19.359], [-4.238, 9.648, 19.396], [-5.027, 6.748, 19.37], [-1.011, 2.097, 19.321], [2.666, 5.58, 19.372], [1.834, 2.681, 19.358], [0.642, 7.92, 19.326], [-0.176, 5.003, 19.353], [-3.015, 10.861, 21.673], [-3.818, 7.968, 21.723], [-4.636, 5.044, 21.665], [3.918, 6.81, 21.659], [-5.86, 10.282, 21.676], [-6.628, 7.388, 21.687], [-2.611, 2.766, 21.644], [1.064, 6.231, 21.652], [0.222, 3.344, 21.659], [-0.985, 8.52, 21.691], [-1.791, 5.659, 21.644]]}, "structure_relaxed_in_r2scan": {"lattice_angstrom": [[4.468, 6.376, 0.0], [-8.936, 6.376, 0.0], [0.529, -1.428, 43.181]], "species": ["Au", "Au", "Au", "Au", "Au", "Au", "Au", "Au", "Au", "Au", "Au", "Au", "Au", "Au", "Au", "Au", "Au", "Au", "Au", "Au", "Au", "Au", "Cd", "Cd", "Te", "Cd", "Te", "Te", "Te", "Te", "Te", "Zn", "Zn", "Zn", "Cd", "Cd", "Te", "Te", "Cd", "Te", "Zn", "Te", "Zn", "Te", "Zn", "Te", "Te", "Cd", "Te", "Cd", "Te", "Cd", "Zn", "Te", "Zn", "Te", "Zn", "Te", "Te", "Cd", "Te", "Cd", "Te", "Cd", "Zn", "Te", "Zn", "Te", "Zn", "Te", "Te", "Cd", "Te", "Cd", "Te", "Cd", "Zn", "Te", "Zn", "Te", "Zn", "Te", "Te", "Cd", "Te", "Cd", "Te", "Cd", "Zn", "Zn", "Zn", "Te", "Te", "Te", "Te", "Te", "Cd", "Te", "Cd", "Cd", "Au", "Au", "Au", "Au", "Au", "Au", "Au", "Au", "Au", "Au", "Au", "Au", "Au", "Au", "Au", "Au", "Au", "Au", "Au", "Au", "Au", "Au", "Au", "Au", "Au", "Au", "Au", "Au", "Au", "Au", "Au", "Au", "Au", "Au", "Au", "Au", "Au", "Au", "Au", "Au", "Au", "Au", "Au", "Au"], "cartesian_positions_angstrom": [[0.186, 3.168, -19.32], [-2.721, 2.557, -19.35], [-3.963, 7.669, -19.289], [-6.796, 7.131, -19.276], [3.778, 6.657, -19.265], [-1.052, 8.239, -19.283], [0.944, 6.052, -19.273], [-4.74, 4.756, -19.237], [-1.922, 5.489, -19.273], [-3.14, 10.639, -19.209], [-5.916, 10.131, -19.181], [-1.537, 3.765, -17.13], [-2.699, 8.777, -17.043], [-5.483, 8.265, -16.97], [1.46, 4.53, -16.993], [-6.369, 5.443, -16.979], [-3.558, 6.042, -16.9], [0.668, 1.7, -16.914], [-4.718, 11.76, -16.877], [2.197, 7.394, -16.897], [0.09, 9.319, -16.896], [-0.679, 6.584, -16.802], [-6.839, 9.292, -14.733], [-2.367, 2.873, -14.673], [-0.12, 4.927, -14.498], [-2.028, 9.65, -14.559], [-4.312, 5.066, -14.389], [-4.522, 11.021, -14.285], [-2.173, 7.911, -12.314], [-6.77, 7.826, -12.319], [2.23, 7.796, -12.298], [-4.486, 12.689, -12.245], [-0.012, 6.368, -12.242], [-4.448, 6.526, -12.185], [-2.251, 3.195, -10.095], [2.212, 3.176, -10.086], [-0.012, 4.903, -10.029], [-4.452, 4.962, -10.032], [-2.207, 9.602, -10.066], [-4.484, 11.265, -10.004], [-4.462, 6.399, -7.796], [-2.226, 7.863, -7.829], [-8.946, 6.385, -7.805], [-6.709, 7.847, -7.827], [-0.003, 6.382, -7.81], [2.226, 7.856, -7.837], [-4.468, 4.912, -5.585], [-2.234, 9.564, -5.585], [-4.468, 11.288, -5.585], [2.234, 3.188, -5.585], [0.0, 4.912, -5.585], [-2.234, 3.188, -5.585], [-4.468, 6.376, -3.351], [-2.234, 7.841, -3.351], [-8.936, 6.376, -3.351], [-6.702, 7.841, -3.351], [0.0, 6.376, -3.351], [2.234, 7.841, -3.351], [-4.468, 4.912, -1.117], [-2.234, 9.564, -1.117], [-4.468, 11.288, -1.117], [2.234, 3.188, -1.117], [0.0, 4.912, -1.117], [-2.234, 3.188, -1.117], [-4.468, 6.376, 1.117], [-2.234, 7.841, 1.117], [-8.936, 6.376, 1.117], [-6.702, 7.841, 1.117], [0.0, 6.376, 1.117], [2.234, 7.841, 1.117], [-4.468, 4.912, 3.351], [-2.234, 9.564, 3.351], [-4.468, 11.288, 3.351], [2.234, 3.188, 3.351], [0.0, 4.912, 3.351], [-2.234, 3.188, 3.351], [-4.468, 6.376, 5.585], [-2.234, 7.841, 5.585], [-8.936, 6.376, 5.585], [-6.702, 7.841, 5.585], [0.0, 6.376, 5.585], [2.234, 7.841, 5.585], [-4.48, 4.871, 7.77], [-2.252, 9.532, 7.855], [-4.474, 11.263, 7.798], [2.224, 3.171, 7.849], [0.013, 4.93, 7.814], [-2.213, 3.191, 7.829], [0.021, 6.482, 9.98], [-8.939, 6.343, 10.018], [-4.492, 6.305, 10.002], [-2.295, 7.793, 10.087], [-6.708, 7.789, 10.072], [2.293, 7.873, 10.084], [-4.534, 4.619, 12.023], [0.153, 5.034, 12.214], [-2.057, 3.251, 12.311], [-4.572, 11.269, 12.269], [-6.81, 9.219, 12.472], [-2.378, 9.268, 12.492], [3.862, 6.54, 14.581], [-6.67, 7.34, 14.66], [-3.81, 8.022, 14.675], [0.984, 6.1, 14.668], [-4.643, 5.271, 14.649], [0.109, 2.908, 14.68], [-1.818, 5.394, 14.734], [-2.936, 10.834, 14.79], [-1.028, 8.306, 14.783], [-2.682, 2.456, 14.846], [-5.937, 10.1, 14.919], [2.28, 7.116, 17.014], [-6.233, 5.617, 17.035], [-4.28, 3.294, 17.014], [1.351, 4.336, 17.057], [-3.403, 6.163, 17.014], [0.605, 1.424, 17.052], [-1.434, 3.799, 17.049], [-2.623, 9.097, 17.066], [-4.646, 11.34, 17.083], [-0.574, 6.69, 17.061], [-5.43, 8.409, 17.121], [-1.395, 10.24, 19.356], [-2.206, 7.38, 19.323], [-3.03, 4.449, 19.319], [-7.861, 6.178, 19.351], [-4.236, 9.65, 19.385], [-5.009, 6.749, 19.369], [-1.026, 2.098, 19.302], [2.675, 5.567, 19.364], [1.832, 2.67, 19.356], [0.64, 7.932, 19.295], [-0.18, 5.018, 19.338], [-3.022, 10.877, 21.637], [-3.813, 7.989, 21.698], [-4.648, 5.046, 21.63], [3.927, 6.838, 21.614], [-5.869, 10.292, 21.633], [-6.614, 7.396, 21.652], [-2.622, 2.798, 21.595], [1.063, 6.25, 21.592], [0.211, 3.356, 21.6], [-0.982, 8.526, 21.652], [-1.805, 5.68, 21.587]]}}], "notes_on_the_results": {"notes": ["the search could add or remove atoms at the chemical potentials given, as if from a reservoir, and the interface energy includes what that gained; had the two crystals been their only source, with pure elements left over or the alloy's proportions shifted, the same cells would give 0.67 J/m², or less if those elements reacted in turn"]}, "run_times": ["structure search with the learned potential PET-MAD, 6 runs (134 to 194 atoms): 443 to 911 s each on 16 vCPUs (AMD EPYC, Intel Xeon).", "r²SCAN relaxation in our DFT code, 3 runs (144 to 150 atoms): 220 to 298 s each on 16 vCPUs (AMD EPYC).", "r²SCAN single point in our DFT code (144 atoms): 441 s on 60 vCPUs (Intel Xeon).", "r²SCAN relaxation in our DFT code (194 atoms): 601 s on 60 vCPUs (Intel Xeon).", "r²SCAN single point in our DFT code, 3 runs (144 to 194 atoms): 104 to 307 s each on 60 vCPUs (AMD EPYC, Intel Xeon)."]}